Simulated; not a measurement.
{"subject": "Diffusion of one Mo adatom on bare rutile TiO₂(110)", "series": ["Adatoms on bare rutile TiO₂(110), in which the adatom changes", "Mo adatoms on bare faces of compounds and semiconductors, in which the substrate changes"], "substrate": "The cell has Ti₃₆H₁₂O₇₈ and one adatom, in 10.97 × 10.97 Å at 72°, and is 25.6 Å high. The slab was cut from the bulk crystal, with 3 trilayers, of which the lowest is held. Its back has split water, which stands in for the crystal below. Its lattice constants are r²SCAN+rVV10's. Binding on this face swings with the number of layers. On the bare slab, split water is bound about 0.1 eV (8%) more strongly than the mean for six and seven layers, and NH₃ within 2% of it. The slab's highest filled level lies in its lower half, about 0.3 eV inside the upper half's gap. The clean slab was relaxed in each semilocal method, also from one random shake, which found nothing lower by over 0.02 eV.", "method": {"r²SCAN+rVV10": "Plane-wave PAW in the DFT code, with a cutoff of 570 eV (the middle of a smooth one), 2 × 2 k-points centred on Γ, Gaussian smearing of 0.01 eV extrapolated to zero, and a dipole correction. Spin is collinear, with a free moment. Each site and saddle is converged to 0.03 eV/Å on DFT's own forces, and each saddle's DFT curvature along its path is negative or nearly zero, unless a doubt says otherwise. Forces had an SCF tolerance of 1e-6 eV an atom, which is looser than the default. Each energy had the default, and the program's search for lower electronic states.", "rev-vdW-DF2": "Converged in the same way in the same cell, with a cutoff of 510 eV. Its points began at r²SCAN+rVV10's, and it had no search of its own for other sites or paths.", "PBEsol": "Converged in the same way in the same cell, with a cutoff of 510 eV. Its points began at r²SCAN+rVV10's, and it had no search of its own for other sites or paths.", "HSE06+D3(BJ)": "Single points on r²SCAN+rVV10's structures, at 510 eV, with the search for lower electronic states. D3 has its published weights, under which its coefficients can jump along a path, so the barriers are HSE06's without it. Only each route's highest saddle was repeated.", "search": "The learned potential PET-MAD-S v1.6.0, corrected to this case's 273 r²SCAN+rVV10 points, proposed the structures. From 16 unlike places it found 19 sites and traced 41 paths between sites. Exchange with the surface's atoms isn't covered. Every energy here is DFT's, but which sites a saddle joins, and the stability of each point in other directions, rest on that corrected potential. Routes that stop at a minimum beneath the surface weren't sought.", "left_out": "The energies have no zero-point or thermal part, and no spin–orbit coupling. The cell is neutral, and the surface has no defects but those named."}, "known_errors": ["Against 87 measured barriers on flat faces, mostly of metals, r²SCAN+rVV10's median error is 26% (0.08 eV), more often too high than too low, which misses our mark of 20%. Between cases that share an adatom or a substrate and differ by over 0.1 eV, it has the right order in 169 of 186 pairs, with a mean error of 47% of the mean difference. The measurements have errors too, and those of different laboratories sometimes differ severalfold. Only 9 of them aren't on metals (Ge(001), Si(001), TiO2(110), graphene), and there the median error is 31% (0.09 eV), or 26% in PBEsol.", "Against 26 measured adsorption energies of metal atoms, nearly all on metals, r²SCAN+rVV10's median error is 26% (0.53 eV; always guessing the measured median gives 15%), and it binds too strongly in 21. That misses our mark of 10%.", "A harder search from other starts, begun on another potential, was made for 19 random cases of this sort (4 slower ones, on the less symmetric faces above all, had not ended, and may do worse). It changed 1 of 18 barriers by over 0.03 eV (+0.12 eV), and 3 more had a value in only one of the searches. Rearranged structures are only met by chance, and it met one over 0.1 eV below the usual search's lowest in 4 of those cases. In one its lowest site was 0.1 eV (3%) lower.", "Thicker or wider slabs of this sort weren't tried with an adatom."], "meanings": "An adsorption energy is from the clean slab and the free atom, and is negative where the atom binds. A barrier for hopping is the highest saddle on the lowest route that was found from the adatom's lowest site to a copy of it, less that site's energy. A structure counts as rearranged, and not as a site, if an atom of the slab has left its place, or if the adatom lies over 2 Å below where it would touch the slab from above (by covalent radii).", "doubts": ["Some of these results are doubtful; see the notes after them."], "energies_eV": {"adsorption energy": {"r²SCAN+rVV10": -2.392, "rev-vdW-DF2": -3.224, "HSE06+D3(BJ)": -2.122}, "adsorption energy in the rearranged structure": {"r²SCAN+rVV10": -3.341}}, "not_found": ["PBEsol lacks a value where a point relaxed away to another place.", "r²SCAN+rVV10 has no barrier for hopping in the easiest direction, as its search ended with no route whose site and highest saddle it had both matched to converged ones."], "agreement_between_methods": ["The adsorption energy spans 1.102 eV among these 3 methods, or 43% of their mean size.", "They agree on the sign of each energy that more than one of them gives."], "sites_and_saddles_in_r²SCAN+rVV10": {"lowest site": {"nearest_neighbours_A": "1 O at 1.80, 1 O at 1.95, 1 O at 2.02, 1 Ti at 2.49", "height_over_the_clean_slab's_outermost_atom_A": 0.63, "most_displaced_atom_of_the_slab": "O, by 0.68 Å", "adatom's_Bader_charge_e": 1.45, "adatom's_Hirshfeld_moment_muB": 1.71, "cell's_moment_muB": 2.5, "atoms_around_the_adatom_A": "Mo 0.00 0.00 0.00; O -1.78 -0.26 -0.07; O 0.92 1.61 -0.60; O 0.94 -0.78 -1.61; Ti -0.26 0.93 -2.29; O -1.43 2.36 -1.79; O -1.45 -2.56 -1.62; Ti -2.77 -1.05 -1.61; O -1.47 -0.16 -3.13; Ti 0.43 -2.78 -2.05; Ti 2.90 -1.00 -2.07; Ti 2.15 2.55 -1.67; O 1.10 1.72 -3.24; O 3.34 0.88 -1.69; O 2.38 -2.80 -1.72"}, "rearranged structure": {"energy_over_the_lowest_site_eV": -0.949, "place": "beneath the surface", "nearest_neighbours_A": "2 O at 1.80, 1 O at 2.02, 1 O at 2.14, 2 O at 2.18, 1 Ti at 2.43", "height_over_the_clean_slab's_outermost_atom_A": -0.84, "most_displaced_atom_of_the_slab": "Ti, by 2.31 Å, with its neighbours 1 O at 1.97, 2 O at 1.99, 1 O at 2.04, 1 O at 2.08, 1 O at 2.09, 1 Mo at 2.43, 1 Ti at 2.73, 2 Ti at 2.78, 2 Ti at 2.88 Å", "adatom's_Bader_charge_e": 2.33, "adatom's_Hirshfeld_moment_muB": 0.22, "cell's_moment_muB": 0.5, "atoms_around_the_adatom_A": "Mo 0.00 0.00 0.00; O 1.24 0.91 0.94; O -1.24 -0.91 0.94; O -1.19 1.62 -0.18; O 1.26 -1.72 0.06; O 1.14 0.73 -1.71; O -1.04 -0.87 -1.71; Ti 0.91 -1.24 -1.88; Ti 2.50 1.80 -0.23; Ti -2.47 -1.84 -0.23; O 1.21 3.32 -0.32; O -3.53 -0.15 -0.32; Ti -0.70 3.47 -0.59; Ti -3.10 1.71 -0.59; O 3.60 0.08 -0.21; O -1.16 -3.41 -0.21; Ti 3.22 -1.81 -0.44; Ti 0.75 -3.62 -0.44; O -0.79 1.07 -3.67; Ti 1.16 0.96 -3.72; Ti -1.27 -0.82 -3.72; O 0.73 -1.00 -3.83; O 2.90 -1.67 -2.32; O 0.72 -3.27 -2.32"}}, "clean_surface": {"band_edges_on_a_Γ_centred_2x2_mesh_from_the_vacuum_eV": {"r²SCAN+rVV10": [-7.53, -5.3], "HSE06+D3(BJ)": [-8.27, -4.88]}, "the_same_at_the_k_points_of_the_adatom's_runs,_which_can_miss_the_edges": {"r²SCAN+rVV10": [-7.53, -5.3], "HSE06+D3(BJ)": [-8.27, -4.88]}}, "free_atom": {"moment_muB": {"r²SCAN+rVV10": 6.0, "rev-vdW-DF2": 6.0, "PBEsol": 6.0, "HSE06+D3(BJ)": 6.0}}, "notes_on_the_results": {"doubts": ["The search met a structure in which the atom has gone beneath the surface, or displaced or reacted with its atoms, and which is 0.95 eV lower in r²SCAN+rVV10. So any barriers are those of a metastable adatom, and the barrier to that structure, which wasn't calculated, may be lower.", "In r²SCAN+rVV10 the lowest site and rearranged structure have partly filled or nearly touching levels, so the energy and moment there may depend on the cell and the k-mesh, and no polaron was sought.", "For the lowest site, the program warned in HSE06+D3(BJ) of excitonic instability.", "In HSE06+D3(BJ) the lowest site has partly filled or nearly touching levels, so the energy and moment there may depend on the cell and the k-mesh, and no polaron was sought.", "The methods give the adatom unlike spins at its lowest site, with 1.7 μB in r²SCAN+rVV10, 1.4 μB in rev-vdW-DF2, 0.0 μB in PBEsol and 1.9 μB in HSE06+D3(BJ)."]}, "run_times": ["r²SCAN+rVV10 relaxation of a clean slab (126 atoms): 224 s on 16 vCPUs (AMD EPYC).", "search for sites and paths on the learned potential PET-MAD-S v1.6.0 (127 atoms): 4,054 s on 8 vCPUs (AMD EPYC).", "r²SCAN+rVV10 single points that steer the search in the DFT code, 12 runs (127 atoms): 225 to 670 s each on 16 vCPUs (AMD EPYC).", "search for sites and paths on the learned potential PET-MAD-S v1.6.0, corrected to the DFT points so far, 7 runs (127 atoms): 8,642 to 17,272 s each on 16 vCPUs (AMD EPYC, Intel Xeon).", "r²SCAN+rVV10 single points that steer the search in the DFT code, 28 runs (127 atoms): 20 to 42 s each on one H100.", "r²SCAN+rVV10 points that settle a minimum, and its search for lower states, in the DFT code, 10 runs (127 atoms): 71 to 339 s each on one H100.", "r²SCAN+rVV10 points that settle a saddle, and its search for lower states, in the DFT code, 13 runs (127 atoms): 65 to 252 s each on one H100.", "r²SCAN+rVV10 single point of a clean slab, with the search for lower states, in the DFT code (126 atoms): 165 s on 16 vCPUs (AMD EPYC).", "r²SCAN+rVV10 states of a free atom in the DFT code (1 atoms): 34 s on 8 vCPUs (AMD EPYC).", "r²SCAN+rVV10 single point of a clean slab, for its band edges, in the DFT code (126 atoms): 7 s on one H200.", "rev-vdW-DF2 relaxation of a clean slab, 2 runs (126 atoms): 96 to 122 s each on 16 vCPUs (AMD EPYC).", "rev-vdW-DF2 single point of a clean slab, with the search for lower states, in the DFT code (126 atoms): 96 s on 16 vCPUs (AMD EPYC).", "rev-vdW-DF2 states of a free atom in the DFT code (1 atoms): 24 s on 8 vCPUs (AMD EPYC).", "rev-vdW-DF2 points that settle a minimum, and its search for lower states, in the DFT code (127 atoms): 96 s on one H100.", "PBEsol relaxation of a clean slab, 2 runs (126 atoms): 41 to 105 s each on 16 vCPUs (AMD EPYC).", "PBEsol single point of a clean slab, with the search for lower states, in the DFT code (126 atoms): 71 s on 16 vCPUs (AMD EPYC).", "PBEsol states of a free atom in the DFT code (1 atoms): 13 s on 8 vCPUs (AMD EPYC).", "PBEsol points that settle a minimum, and its search for lower states, in the DFT code (127 atoms): 183 s on one H100.", "HSE06+D3(BJ) single point of a clean slab, with the search for lower states, in the DFT code (126 atoms): 57 s on one H200.", "HSE06+D3(BJ) states of a free atom in the DFT code (1 atoms): 25 s on 8 vCPUs (AMD EPYC).", "HSE06+D3(BJ) single point of a clean slab, for its band edges, in the DFT code (126 atoms): 9 s on one H200.", "HSE06+D3(BJ) single points, with the search for lower states, in the DFT code (127 atoms): 87 s on one H100."]}